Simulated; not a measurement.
{"formula": "Dy3NiSi2", "space_group": "Pnma", "property": "plasma frequency and Fermi velocity", "method": {"name": "r²SCAN", "program": "Our DFT code and BoltzTraP2 26.3.1", "known_error": "In our tests on 28 metals, its plasma frequencies missed the measured ones by 13% in the median and were mostly too high, most of all in the magnets Fe and FeSn, at 1.7 and 2.6 times the measured."}, "notes": ["BoltzTraP2 interpolated the bands from 192 irreducible k-points. The sums over the Fermi surface are at 300 K, without spin–orbit coupling. The plasma frequency is Drude's, unscreened. All electrons are taken to have one mean free path λ, which isn't calculated. Correlations that make electrons heavier are left out.", "These are the figures of the magnetic order that is given, and can change much with that order.", "The remaining notes are on the crystal's structure and ground state.", "Dy is calculated as trivalent, with its 4f electrons held in the core, so their moment and levels are left out. Its PAW file is pslibrary's, regenerated with an added f projector that was set by agreement with VASP."], "caution": "The crystal's structure or ground state is in some doubt; see the notes after the results.", "structure": {"cell": {"a": 11.257, "b": 4.102, "c": 11.228}, "sites": [["Dy", "4c", 0.0595, 0.25, 0.1249], ["Dy", "4c", 0.2154, 0.25, 0.8032], ["Dy", "4c", 0.3822, 0.25, 0.0576], ["Ni", "4c", 0.1284, 0.25, 0.3651], ["Si", "4c", 0.3025, 0.25, 0.4934], ["Si", "4c", 0.4749, 0.25, 0.8136]], "relaxed_in": "r²SCAN", "starting_structure": "a calculated one from the Materials Project"}, "values": {"plasma_frequency_eV": 1.41, "rms_fermi_velocity_1e5_m_per_s": 2.03, "resistivity_times_mean_free_path_1e-16_ohm_m2": 54.8, "lowest_plasma_frequency_eV": 1.2, "highest_plasma_frequency_eV": 1.74, "resistivity_times_mean_free_path_along_best_axis_1e-16_ohm_m2": 36.6, "resistivity_times_mean_free_path_along_worst_axis_1e-16_ohm_m2": 73.9, "spin_polarisation_of_current_percent": 7}, "ground_state": {"method": "r²SCAN", "program": "our DFT code", "energy_above_hull_meV_per_atom": 0, "magnetic_order_without_4f_moments": "ferromagnetic", "kind_of_order_is_decided_in_this_method": false}, "notes_on_the_results": {"notes": ["The plasma frequency is 1.74 eV along b, 1.22 along c and 1.20 along a, with a root mean square of 1.41.", "The resistivity times λ is 36.6 × 10⁻¹⁶ Ω m² along b, 71.8 along a and 73.9 along c, with a harmonic mean of 54.8.", "The mean plasma frequency is 1.03 eV for the majority spin and 0.96 eV for the minority spin, which add in squares. In these sums the two spins have 0.23 and 0.17 states per eV and atom, with root-mean-square velocities of 1.98 and 2.10 × 10⁵ m/s. With one relaxation time, the current's spin polarisation is 7%, in favour of the majority spin.", "The remaining notes are on the crystal's structure and ground state.", "The magnetic order is undecided, since a rougher run with opposed spins, which are slight within the atomic spheres, ended near or below parallel spins and wasn't followed up. DFT often gives a metal weak moments, outside its 4f shells, that the real one lacks, so this one's may not be real. In the real crystal, ordered 4f spins can induce such weak moments, and set their order."]}, "run_times": {"this_property": ["Our DFT code, r²SCAN single point with band energies, 5 runs (24 atoms, 192 k-points, spin-polarised): from 63 s (bands at 36 k-points) to 2.5 min (bands at 320 k-points) on 16 vCPUs (AMD EPYC), summing to 8.9 min.", "BoltzTraP2, band interpolation and Boltzmann transport, 3 runs (24 atoms): from 5 s (29 bands, 36 irreducible k-points) to 7 s (31 bands, 192 irreducible k-points) on 4 vCPUs (AMD EPYC), summing to 18 s.", "Together these used 2.4 vCPU-hours."]}}